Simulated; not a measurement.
{"formula": "WNiIr", "space_group": "Imm2", "property": "plasma frequency and Fermi velocity", "method": {"name": "r²SCAN", "program": "The DFT code and BoltzTraP2 26.3.1", "known_error": "In our tests on 28 metals, its plasma frequencies missed the measured ones by 13% in the median and were mostly too high, most of all in the magnets Fe and FeSn, at 1.7 and 2.6 times the measured."}, "notes": ["BoltzTraP2 interpolated the bands from 795 irreducible k-points. The sums over the Fermi surface are at 300 K, without spin–orbit coupling. The plasma frequency is Drude's, unscreened. All electrons are taken to have one mean free path λ, which isn't calculated. Correlations that make electrons heavier are left out."], "values": {"plasma_frequency_eV": 5.34, "rms_fermi_velocity_1e5_m_per_s": 4.85, "resistivity_times_mean_free_path_1e-16_ohm_m2": 8.88, "lowest_plasma_frequency_eV": 3.14, "highest_plasma_frequency_eV": 7.22, "resistivity_times_mean_free_path_along_best_axis_1e-16_ohm_m2": 4.97, "resistivity_times_mean_free_path_along_worst_axis_1e-16_ohm_m2": 25.9}, "structure": {"cell": {"a": 2.731, "b": 3.714, "c": 7.995}, "sites": [["W", "2a", 0, 0, 0], ["Ni", "2a", 0, 0, 0.3355], ["Ir", "2a", 0, 0, 0.6702]], "relaxed_in": "r²SCAN", "starting_structure": "a calculated one from the Alexandria database"}, "ground_state": {"method": "r²SCAN", "program": "dft", "energy_above_hull_meV_per_atom": 45, "magnetic_order": "none"}, "notes_on_the_results": {"notes": ["The plasma frequency is 7.22 eV along a, 4.87 along b and 3.14 along c, with a root mean square of 5.34. On their own k-mesh, these sums have 0.63 states per eV and atom at the Fermi level.", "The resistivity times λ is 4.97 × 10⁻¹⁶ Ω m² along a, 10.2 along b and 25.9 along c, with a harmonic mean of 8.88."]}, "run_times": {"this_property": ["r²SCAN single point with band energies, 3 runs (3 atoms, 1,125 k-points): from 13 s (bands at 308 k-points) to 18 s (bands at 795 k-points) on 4 vCPUs (AMD EPYC), summing to 45 s.", "BoltzTraP2, band interpolation and Boltzmann transport, 2 runs (3 atoms, 4 bands): 8 s (308 irreducible k-points) and 10 s (795 irreducible k-points) on 4 vCPUs (AMD EPYC).", "Together these used 4.2 vCPU-minutes."]}}